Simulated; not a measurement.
{"formula": "Ba2CaCu2HgO6", "space_group": "P4/mmm", "property": "electronic permittivity and Born charges", "method": {"name": "HSE06 perturbation theory, with the ions held, on the structure from r²SCAN, in its magnetic order", "program": "dft", "known_error": "In our tests of HSE06 on 15 magnetic insulators, beside four in which it gave no value or didn't finish, the electronic permittivity was typically 6% from the measured one, and no crystal's mean error was much over 10%, except in two compounds of Eu, whose values were 20 and 51% too high."}, "notes": ["The indices and the reflectance, at normal incidence, hold well below the gap and above the vibrations, and the polarisability is by Clausius and Mossotti's relation. A single permittivity is a mean over directions, and the single index and the reflectance follow from the mean electronic permittivity. The principal indices are listed lowest first, and the birefringence is their spread.", "Tensors have x along a and y in the plane of a and b, and a Born tensor is that of the atom at its site's listed position, with a row for each direction of the field. An element's sites are numbered in the structure's order.", "The structure's stability wasn't tested in HSE06.", "The values leave out spin–orbit coupling.", "The remaining notes are on the crystal's structure and ground state.", "r²SCAN can choose the wrong magnetic order, or give one to a crystal that really has none."], "caution": "Some of these results are doubtful; see the notes after them.", "structure": {"cell": {"a": 3.863, "c": 12.823}, "sites": [["Ba", "2g", 0, 0, 0.2706], ["Ca", "1a", 0, 0, 0], ["Cu", "2h", 0.5, 0.5, 0.1169], ["Hg", "1d", 0.5, 0.5, 0.5], ["O", "2h", 0.5, 0.5, 0.346], ["O", "4i", 0, 0.5, 0.1214]], "relaxed_in": "r²SCAN", "starting_structure": "a calculated one from the Materials Project"}, "values": {"electronic_permittivity": 4.37, "refractive_index": 2.09, "principal_refractive_indices": [2.062, 2.103, 2.103], "birefringence": 0.042, "reflectance_below_the_gap": 0.124, "electronic_polarisability_Å3_per_formula_unit": 24.2, "electronic_permittivity_tensor": [[4.42, 0, 0], [0, 4.42, 0], [0, 0, 4.25]], "born_charges_e": [{"site": "Ba", "mean": 2.71, "tensor": [[2.68, 0, 0], [0, 2.68, 0], [0, 0, 2.77]]}, {"site": "Ca", "mean": 2.52, "tensor": [[2.31, 0, 0], [0, 2.31, 0], [0, 0, 2.94]]}, {"site": "Cu", "mean": 1.95, "tensor": [[2.57, 0, 0], [0, 2.57, 0], [0, 0, 0.7]]}, {"site": "Hg", "mean": 1.01, "tensor": [[0.11, 0, 0], [0, 0.11, 0], [0, 0, 2.79]]}, {"site": "O1", "mean": -1.85, "tensor": [[-1.5, 0, 0], [0, -1.5, 0], [0, 0, -2.56]]}, {"site": "O2", "mean": -2.28, "tensor": [[-3.01, 0, 0], [0, -1.95, 0], [0, 0, -1.89]]}]}, "ground_state": {"method": "r²SCAN", "program": "dft", "energy_above_hull_meV_per_atom": 0, "magnetic_order": "antiferromagnetic"}, "notes_on_the_results": {"notes": ["Where the gap without exact exchange is narrow or closed, as it is here, HSE06's electronic permittivity can be far off.", "The remaining notes are on the crystal's structure and ground state.", "Without a U, the gap in r²SCAN of a compound with moments on an open d shell can be several times too narrow."]}, "run_times": {"this_property": ["HSE06 single point (24 atoms, 32 k-points, spin-polarised): 33 s on 16 vCPUs (AMD EPYC).", "HSE06 DFPT permittivity and Born charges with their ground state (24 atoms, 32 k-points, further k-points of its own for the field's response, spin-polarised): 9.8 min on 32 vCPUs (AMD EPYC).", "Together these used 5.3 vCPU-hours."]}}